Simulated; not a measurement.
{"formula": "CsSbO2", "space_group": "C2/c", "property": "electronic permittivity and Born charges", "method": {"name": "HSE06 perturbation theory, with the ions held, on the structure from r²SCAN", "program": "dft", "known_error": "In our tests of HSE06 on 19 crystals without moments, the electronic permittivity was typically 2% from the measured one, and at worst 35% too low."}, "notes": ["The indices and the reflectance, at normal incidence, hold well below the gap and above the vibrations, and the polarisability is by Clausius and Mossotti's relation. A single permittivity is a mean over directions, and the single index and the reflectance follow from the mean electronic permittivity. The principal indices are listed lowest first, and the birefringence is their spread.", "Tensors have x along a and y in the plane of a and b, and a Born tensor is that of the atom at its site's listed position, with a row for each direction of the field.", "The structure's stability wasn't tested in HSE06.", "The values leave out spin–orbit coupling.", "The remaining notes are on the crystal's structure and ground state.", "The gap in r²SCAN is typically 20 to 30% too narrow, by our tests."], "values": {"electronic_permittivity": 3.27, "refractive_index": 1.81, "principal_refractive_indices": [1.728, 1.74, 1.95], "birefringence": 0.222, "reflectance_below_the_gap": 0.083, "electronic_polarisability_Å3_per_formula_unit": 9.92, "electronic_permittivity_tensor": [[3.16, 0, -0.33], [0, 3.03, 0], [-0.33, 0, 3.63]], "born_charges_e": [{"site": "Cs", "mean": 1.37, "tensor": [[1.39, 0, 0.26], [0, 1.33, 0], [0.26, 0, 1.39]]}, {"site": "Sb", "mean": 2.67, "tensor": [[2.15, 0, -1.17], [0, 1.71, 0], [-1.09, 0, 4.17]]}, {"site": "O", "mean": -2.02, "tensor": [[-1.77, 0.84, 0.46], [0.3, -1.52, -0.18], [0.41, -0.8, -2.78]]}]}, "structure": {"cell": {"a": 8.119, "b": 10.004, "c": 5.583, "beta": 121.77}, "sites": [["Cs", "4e", 0, 0.1478, 0.25], ["Sb", "4e", 0, 0.5797, 0.25], ["O", "8f", 0.1706, 0.4577, 0.2012]], "relaxed_in": "r²SCAN", "starting_structure": "a measured one from the Crystallography Open Database"}, "ground_state": {"method": "r²SCAN", "program": "dft", "energy_above_hull_meV_per_atom": 0, "magnetic_order": "none"}, "run_times": {"this_property": ["HSE06 single point (8 atoms, 24 k-points): 8 s on 16 vCPUs (AMD EPYC).", "HSE06 DFPT permittivity and Born charges with their ground state (8 atoms, 24 k-points, further k-points of its own for the field's response): 46 s on 16 vCPUs (AMD EPYC).", "Together these used 14 vCPU-minutes."]}}